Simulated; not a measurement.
{"formula": "K2CO3", "space_group": "C2/c", "property": "electric field gradients and quadrupole couplings", "method": {"name": "r²SCAN", "program": "dft", "known_error": "In our tests on 74 crystals, 83 quadrupole couplings of various elements lay typically 10% from the measured ones, and within 25% four times in five, though small ones can be far off."}, "notes": ["The gradients are for atoms at rest. Vzz is the tensor's principal value of largest size. A coupling is the size of eQVzz/h, for the isotope's tabulated quadrupole moment Q (Stone, IAEA, INDC(NDS)-0833, 2021). A site's number counts its element's sites in the structure's order.", "The remaining notes are on the crystal's structure and ground state.", "The gap in r²SCAN is typically 20 to 30% too narrow, by our tests."], "caution": "Some of these results are doubtful; see the notes after them.", "values": {"sites": {"K1": {"Vzz_1e21_V_per_m2": 0.88, "asymmetry": 0.4, "Vzz_axis": "at 78° to its shortest bond (to O)", "isotope": "39K", "quadrupole_coupling_size_MHz": 1.28, "highest_NQR_line_MHz": 0.658}, "K2": {"Vzz_1e21_V_per_m2": 2.17, "asymmetry": 0.37, "Vzz_axis": "along c", "isotope": "39K", "quadrupole_coupling_size_MHz": 3.16, "highest_NQR_line_MHz": 1.62}, "C": {"Vzz_1e21_V_per_m2": 3.11, "asymmetry": 0.01}, "O1": {"Vzz_1e21_V_per_m2": -12.3, "asymmetry": 0.93, "isotope": "17O", "quadrupole_coupling_size_MHz": 7.64, "highest_NQR_line_MHz": 2.04}, "O2": {"Vzz_1e21_V_per_m2": -12.1, "asymmetry": 0.97, "isotope": "17O", "quadrupole_coupling_size_MHz": 7.5, "highest_NQR_line_MHz": 1.99}}}, "structure": {"cell": {"a": 5.592, "b": 10.033, "c": 6.752, "beta": 100.83}, "sites": [["K", "4a", 0, 0, 0], ["K", "4e", 0, 0.3344, 0.25], ["C", "4e", 0, 0.6681, 0.25], ["O", "4e", 0, 0.7969, 0.25], ["O", "8f", 0.1719, 0.3959, 0.6872]], "relaxed_in": "r²SCAN", "starting_structure": "a calculated one from the Materials Project"}, "ground_state": {"method": "r²SCAN", "program": "dft", "energy_above_hull_meV_per_atom": 0, "magnetic_order": "none"}, "notes_on_the_results": {"notes": ["Where the asymmetry is near 1, Vzz's sign and axis say little."]}, "run_times": {"this_property": ["r²SCAN single point with electric field gradients (12 atoms, 245 k-points): 11 s on 4 vCPUs (AMD EPYC)."]}}